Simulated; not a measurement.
{"material": "perovskite KTaO₃, as a (110) film at 0% biaxial strain", "wanted": "its permittivity, soft modes and gap, as a capacitor's dielectric", "series": ["perovskite KTaO₃, as a (hkl) film at 0% biaxial strain: the film's plane changes", "perovskite KTaO₃, as a (110) film under biaxial strain: the strain changes", "perovskite ATaO₃, as a (110) film at 0% biaxial strain: A changes", "perovskite KMO₃, as a (110) film at 0% biaxial strain: M changes"], "method": "Plane-wave PAW DFT in VASP 6.6.1 (a patched build, r10), at 0 K and without spin, in a neutral periodic cell, K₄Ta₄O₁₂. It has a cutoff of 600 eV, mostly the GW potentials, a correction for Pulay stress, and 16 k-points, moved a quarter of a step off Γ. The learned potential PET-MAD searched for distortions from 34 shaken starts, in 2 orientations, and PBEsol relaxed its lowest minimum. Each functional relaxed the atoms and the lattice itself, and went on downhill wherever a vibration at Γ was unstable, alone or with a strain, whose stiffness was taken from the learned potential. So only distortions with this cell's period were tried. The film is a bulk cell with no surfaces, which can stretch and shear out of its plane. Its strain is counted from the stress-free cell's lattice in the same functional, made cubic at its own volume, and is positive in tension. Force constants are by central differences: along all 57 directions in PBEsol, and along the soft and polar ones (14 in r²SCAN+rVV10 and 15 in the LDA) in the others, with PBEsol's between the rest. Optical permittivities and Born charges are by perturbation theory, which VASP doesn't have for meta-GGAs. So each permittivity that is labelled r²SCAN+rVV10 has that functional's structure and forces, but PBEsol's optical part and Born charges on that structure. For fields of 1 MV/cm, the atoms are relaxed at fixed strain under the field's forces on their zero-field Born charges, with the symmetry that the field leaves. Gaps are on a finer mesh through Γ. A hybrid's is for the r²SCAN+rVV10 structure, as PBEsol's gap there plus the hybrid's change from it on a coarse mesh. The dielectric-dependent hybrid is PBE0 with its share of exact exchange set to 1 over PBEsol's mean optical permittivity there. G₀W₀'s gap is likewise PBEsol's plus its change, from PBEsol's orbitals in the primitive cell, with full-frequency screening and the basis extrapolated from cutoffs of 250 and 400 eV.", "definitions": "Permittivities are relative and at fixed strain, for one domain with classical ions at 0 K, and have no part from moving walls, hopping defects or carriers. a, b and c are the conventional axes of the ideal perovskite structure, as this cell deforms them. Where it shears them, values along a, b and c are along the three perpendicular directions that lie nearest to them. A mean is a third of the trace. A numerical range is for every force constant being 0.1 eV/Å² stiffer or softer, and a permittivity is given as over a value where a direction that carries a dipole is too flat to resolve. The permittivity between two fields is the change in electric displacement over the change in field, each applied to the relaxed cell. An axis's soft mode is the lowest transverse vibration that gives at least a tenth of the ions' permittivity along it, or else the one that gives most. Where several give about a tenth, a slight change in the forces can change which that is. Even with no strain, a film's plane can split equal vibrations, and so their share. Vibrations within 5 per cm of each other count as one. A negative frequency is an imaginary one. A polar distortion is one that allows a polarisation which the ions on their ideal sites wouldn't, and may be only a dopant's off-centring. Shifts are from the nearest ideal sites, less the anions' mean shift. Their polarisation has no part from the electrons, and includes that of the atoms that move around a dopant or vacancy, which isn't ferroelectricity. Space groups hold within 0.012 Å, and coordinations are Hoppe's effective ones. A cell's framework is the bonds of the cations on Ta's sites, up to 1.3 times each one's mean length. The cell counts as its phase while it keeps most of the ideal framework's bonds, gains few others, and keeps roughly its shape, so it may be tilted, distorted, or rebuilt around a dopant.", "known_errors": ["Against measurements, where the first method is judged by marks that were set beforehand. In these checks alone, a cell with any polar distortion counts as having a 1/ε of 0, since none of the measured crystals is ferroelectric.", "1/ε of titanates and KTaO₃ at room temperature, in r²SCAN+rVV10, PBEsol and the LDA: 5 values are off by a mean 46%, 61% and 32%, or with signs −43%, −61% and −12% (mark 20%). That misses. Scored again afterwards, with each polar cell's own permittivity: 5 values are off by a mean 36%, 42% and 32%, or with signs −33%, −41% and −12%.", "1/ε of rutile, titanates and BaZrO₃ under 50 K, in r²SCAN+rVV10, PBEsol and the LDA: 6 values are off by a mean 32%, 49% and 31%, or with signs −27%, −49% and −2.7% (mark 20%). That misses.", "1/ε between undoped oxides or their axes, in r²SCAN+rVV10, PBEsol and the LDA: 20 changes are off by 23%, 24% and 26% of their mean size (mark 50%); the sign is right in 20, 20 and 20 of 20 (mark 80%). That passes. Scored again afterwards, with each polar cell's own permittivity: 20 changes are off by 24%, 26% and 26% of their mean size; the sign is right in 20, 19 and 20 of 20.", "Whether a crystal, alloy or strained film is ferroelectric when cold, in r²SCAN+rVV10, PBEsol and the LDA: it's right in 17, 15 and 17 of 19 (mark 80%). That passes.", "Anatase's soft mode under strain, with no measurement on strained rutile, in r²SCAN+rVV10, PBEsol and the LDA: 3 changes are off by 113%, 121% and 62% of their mean size (mark 50%); the sign is right in 3, 3 and 3 of 3 (mark 100%). That misses.", "SrTiO₃'s permittivity between ±1 MV/cm at room temperature, from a fit that is probably extrapolated, and which of two directions in rutile a field lowers more, in r²SCAN+rVV10, PBEsol and the LDA: 1 value is off by 39%, 54% and 17%, or with signs 39%, 54% and 17% (mark 30%); the sign is right in 1, 1 and 1 of 1 (mark 100%). That misses.", "Undoped oxides' soft modes at room temperature, in r²SCAN+rVV10, PBEsol and the LDA: 11 values are off by a mean 17%, 27% and 15%, or with signs −14%, −27% and −9% (mark 15%). That misses.", "Lattice constants from rutile to RuO₂, IrO₂ and SnO₂, in r²SCAN+rVV10, PBEsol and the LDA: 6 changes are off by 10%, 17% and 16% of their mean size (mark 20%); the sign is right in 6, 6 and 6 of 6 (mark 100%). That passes.", "Undoped oxides' lattice constants at room temperature, in r²SCAN+rVV10, PBEsol and the LDA: 12 values are off by a mean 0.2%, 0.3% and 1.2%, or with signs −0.2%, −0.3% and −1.2% (mark 0.5%). That passes.", "Undoped oxides' optical permittivity, which for the first method is PBEsol's on its structure, in r²SCAN+rVV10, PBEsol and the LDA: 7 values are off by a mean 15%, 16% and 15%, or with signs 15%, 16% and 15% (mark 10%). That misses.", "Undoped oxides' gaps, mostly optical ones, in HSE06, the dielectric-dependent hybrid, r²SCAN+rVV10, PBEsol and the LDA: 18 values are off by a mean 8%, 6%, 29%, 42% and 40%, or with signs −2.6%, 3.0%, −29%, −42% and −40% (mark 10%); 11 changes are off by 38%, 20%, 38%, 48% and 43% of their mean size (mark 50%); the sign is right in 10, 11, 10, 9 and 10 of 11 (mark 80%). That passes.", "A ferroelectric cell's permittivity is that of one frozen domain. So a dopant or strain that makes it more polar can lower it here, and yet raise it at room temperature, by bringing the Curie point nearer. No such permittivity has a check against measurements.", "A finer k-mesh moved a soft mode's force constant by up to 0.1 eV/Å² in rutile, anatase and SrTiO₃, which is about 3% of a permittivity of 100, and 30% of one of 1,000. Equivalent axes can differ by as much. Four cases were repeated whole on finer meshes, which moved their gaps by under 1%.", "In the first 63 repeats in Quantum ESPRESSO, with other potentials, PBEsol's 1/ε differed by a median 3%. Soft crystals differed more: KTaO₃'s permittivity was about 330 here and 2,500 there, and BaO's 109 and 75.", "The learned potential slightly favours polar forms. Of the first 135 cells that were searched again from another seed, two ended lower, by 1 and 4 meV per formula unit. "], "static_permittivity_along_a_b_c": {"r²SCAN+rVV10": [222, 222, 218], "PBEsol": [316], "LDA": [159, 159]}, "optical_permittivity_along_a_b_c": {"PBEsol on the r²SCAN+rVV10 structure": [5.46, 5.46, 5.46], "PBEsol": [5.47, 5.47, 5.47], "LDA": [5.48, 5.48, 5.48]}, "normal to the film": {"static_permittivity's_numerical_range": {"r²SCAN+rVV10": [210, 243], "PBEsol": [295, 367], "LDA": [152, 171]}}, "its_share_of_the_ions'_permittivity": {"r²SCAN+rVV10": [0.95, 0.95, 0.95], "PBEsol": [0.97, 0.97, 0.97], "LDA": [0.94, 0.94, 0.94]}, "the_cell's_lowest_and_highest_optical_vibration_per_cm": {"PBEsol": [56, 920]}, "gap_eV": {"r²SCAN+rVV10": 2.62, "PBEsol": 2.12, "LDA": 2.1, "HSE06": 3.58, "dielectric-dependent hybrid": 3.76, "G₀W₀": 3.8}, "dielectric-dependent_hybrid's_share_of_exact_exchange": 0.183, "space_group": {"r²SCAN+rVV10": "Pm-3m", "PBEsol": "Pm-3m", "LDA": "Pm-3m"}, "a_b_c_A": {"r²SCAN+rVV10": [3.982, 3.982, 3.982], "PBEsol": [3.987, 3.987, 3.987], "LDA": [3.957, 3.957, 3.957]}, "angles_deg": {"r²SCAN+rVV10": [90.0, 90.0, 90.0], "PBEsol": [90.0, 90.0, 90.0], "LDA": [90.0, 90.0, 90.0]}, "volume_per_formula_unit_A3": {"r²SCAN+rVV10": 63.14, "PBEsol": 63.36, "LDA": 61.97}, "mean_polar_shift_of_Ta_along_a_b_c_A": {"r²SCAN+rVV10": [0.0, 0.0, 0.0], "PBEsol": [0.0, 0.0, 0.0], "LDA": [0.0, 0.0, 0.0]}, "mean_angle_at_the_anions_that_join_octahedra_deg": {"r²SCAN+rVV10": 180.0, "PBEsol": 180.0, "LDA": 180.0}, "as_a_film": {"normal_along_a_b_c": [0.71, 0.71, 0.0], "mean_stress_in_the_plane_GPa": {"r²SCAN+rVV10": 0.0, "PBEsol": 0.0, "LDA": 0.0}, "energy_over_the_stress-free_cell_meV_per_formula_unit": {"r²SCAN+rVV10": -0.1, "PBEsol": 0.0, "LDA": 0.0}}, "what_explains_them_in_r²SCAN+rVV10": {"by_element": {"K": {"mean_bond_A": 2.816, "shortest_bond_A": 2.816, "coordination": 12.0, "largest_shift_A": 0.0, "mean_PBEsol_born_charge_along_a_b_c_e": [1.15, 1.15, 1.15]}, "Ta": {"mean_bond_A": 1.991, "shortest_bond_A": 1.991, "coordination": 6.0, "largest_shift_A": 0.0, "mean_PBEsol_born_charge_along_a_b_c_e": [8.75, 8.75, 8.75]}, "O": {"largest_shift_A": 0.0, "mean_PBEsol_born_charge_along_a_b_c_e": [-3.3, -3.3, -3.3]}}, "framework's_bonds": {"ideal": 24, "lost": 0, "new": 0}, "valence_edge": {"over_the_mean_potential_at_the_oxygen_cores_eV": 122.25, "elements'_shares": {"O": 1.0}}, "conduction_edge": {"over_the_mean_potential_at_the_oxygen_cores_eV": 124.87, "elements'_shares": {"Ta": 0.94}}}, "changes": {"from": "perovskite KTaO₃, stress-free", "1000 over the mean static permittivity": {"r²SCAN+rVV10": 0.0, "PBEsol": 0.2, "LDA": 0.1, "methods_agree_on_the_sign": "too close to tell"}, "the gap, in eV": {"r²SCAN+rVV10": 0.0, "PBEsol": 0.0, "LDA": 0.0, "HSE06": 0.0, "dielectric-dependent hybrid": 0.0, "G₀W₀": 0.0, "methods_agree_on_the_sign": "too close to tell"}}, "r²SCAN+rVV10_structure": {"cell_A": [[3.982, 0.0, -3.982], [3.982, 0.0, 3.982], [0.0, -7.964, 0.0]], "fractional_positions": {"K": "0.0000 0.0000 0.5000; 0.0000 0.0000 0.0000; 0.5000 0.5000 0.5000; 0.5000 0.5000 0.0000", "Ta": "0.0000 0.5000 0.7500; 0.0000 0.5000 0.2500; 0.5000 0.0000 0.7500; 0.5000 0.0000 0.2500", "O": "0.0000 0.5000 0.5000; 0.0000 0.5000 0.0000; 0.2500 0.2500 0.7500; 0.5000 0.0000 0.5000; 0.2500 0.2500 0.2500; 0.5000 0.0000 0.0000; 0.2500 0.7500 0.7500; 0.2500 0.7500 0.2500; 0.7500 0.2500 0.7500; 0.7500 0.7500 0.7500; 0.7500 0.2500 0.2500; 0.7500 0.7500 0.2500"}}, "run_times": ["a search with the learned potential PET-MAD, 2 runs (20 atoms): 94 to 109 s each on 16 vCPUs (AMD EPYC).", "PBEsol relaxation in VASP, 4 runs (20 atoms): 147 to 516 s each on 16 vCPUs (AMD EPYC, Intel Xeon).", "PBEsol forces on displaced atoms in VASP, 2 runs (20 atoms): 520 to 539 s each on 16 vCPUs (AMD EPYC, Intel Xeon).", "r²SCAN+rVV10 relaxation in VASP, 2 runs (20 atoms): 527 to 815 s each on 16 vCPUs (AMD EPYC, Intel Xeon).", "PBEsol permittivity and Born charges by perturbation theory in VASP, 3 runs (20 atoms): 425 to 518 s each on 16 vCPUs (AMD EPYC).", "r²SCAN+rVV10 forces on displaced atoms in VASP, 5 runs (20 atoms): 503 to 862 s each on 16 vCPUs (AMD EPYC, Intel Xeon).", "r²SCAN+rVV10 relaxation under constant forces in VASP (20 atoms): 865 s on 16 vCPUs (AMD EPYC).", "r²SCAN+rVV10 levels on a fine mesh in VASP (20 atoms): 341 s on 16 vCPUs (AMD EPYC).", "PBEsol relaxation under constant forces in VASP (20 atoms): 272 s on 16 vCPUs (AMD EPYC).", "PBEsol levels on a fine mesh in VASP, 3 runs (20 atoms): 141 to 297 s each on 16 vCPUs (AMD EPYC).", "LDA relaxation in VASP, 2 runs (20 atoms): 199 to 279 s each on 16 vCPUs (AMD EPYC).", "LDA forces on displaced atoms in VASP, 4 runs (20 atoms): 125 to 363 s each on 16 vCPUs (AMD EPYC, Intel Xeon).", "LDA permittivity and Born charges by perturbation theory in VASP (20 atoms): 475 s on 16 vCPUs (AMD EPYC).", "LDA relaxation under constant forces in VASP (20 atoms): 187 s on 16 vCPUs (AMD EPYC).", "LDA levels on a fine mesh in VASP (20 atoms): 180 s on 16 vCPUs (AMD EPYC).", "HSE06 single point in VASP, 2 runs (20 atoms): 420 to 717 s each on 32 vCPUs (AMD EPYC).", "dielectric-dependent hybrid single point in VASP (20 atoms): 361 s on 32 vCPUs (AMD EPYC).", "PBEsol levels corrected by G₀W₀ in VASP (5 atoms): 712 s on 32 vCPUs (AMD EPYC)."]}